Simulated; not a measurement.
{"formula": "BaMgBe2F8", "space_group": "C2/m", "property": "refractive index and optical absorption", "method": {"name": "r²SCAN by independent particles, moved to HSE06's gap, without excitons, local fields, phonons or spin–orbit coupling", "program": "dft", "known_error": "In our tests on 54 crystals with direct gaps over 1.2 eV, it missed the refractive index measured below the gap by 3% on average, while Abbe numbers were about a quarter too high, and absorption near the edge was often only half the measured."}, "notes": ["The onsets rest on HSE06's gap, which is too narrow in such halides, and leave out excitons, which lower a real edge and so take back part of that error. In our tests on five, that gap lay from 1.5 eV under the measured edge of absorption to 0.3 above it.", "The remaining notes are on the crystal's structure and ground state.", "The gap of a halide in r²SCAN is typically 25 to 35% too narrow, by our tests."], "caution": "The crystal's structure or ground state is in some doubt; see the notes after the results.", "values": {"refractive_index_at_long_wavelengths": 1.38, "electronic_permittivity": 1.92, "refractive_index_at_589_nm": 1.39, "refractive_index_at_589_nm_by_polarisation": {"along a": 1.38, "along b": 1.39, "perpendicular to the ab plane": 1.4}, "birefringence_at_long_wavelengths": 0.013, "birefringence_at_589_nm": 0.013, "abbe_number": 120, "onset_of_direct_absorption_at_1_per_μm_eV": 9.78, "onset_above_band_gap_eV": 0.54, "onset_of_direct_absorption_at_10_per_μm_eV": 10.37, "direct_absorption_at_589_nm_per_μm": 0, "efficiency_of_an_ideal_solar_cell_0.5_μm_thick_by_direct_absorption_percent": 0.0}, "structure": {"cell": {"a": 8.297, "b": 5.222, "c": 7.535, "beta": 93.66}, "sites": [["Ba", "2a", 0, 0, 0], ["Mg", "2c", 0, 0, 0.5], ["Be", "4i", 0.3655, 0, 0.7133], ["F", "4i", 0.225, 0, 0.577], ["F", "4i", 0.3159, 0, 0.9112], ["F", "8j", 0.0294, 0.2561, 0.3073]], "relaxed_in": "r²SCAN", "starting_structure": "a calculated one from the Alexandria database"}, "ground_state": {"method": "r²SCAN", "program": "dft", "energy_above_hull_meV_per_atom": 25, "magnetic_order": "none"}, "notes_on_the_results": {"notes": ["Every transition is moved up by 1.40 eV, which makes the least direct gap 9.24 eV, as in HSE06. That is also its band gap.", "The transition across r²SCAN's least direct gap, at Γ, is weak: its Kane energy 2|p|²/m is 0.37 eV, as a mean over polarisations. The first transition at that point whose mean Kane energy is 1 eV or more lies 0.70 eV higher.", "Direct absorption that is under 1 per μm, but can still matter in a thick piece, begins at the least direct gap of 9.24 eV.", "Some polarisation reaches 1 per μm at 9.36 eV, and at 9.96 eV all of them do, a spread of 0.59 eV. The first polarisation lies along b and the last at 36° from a, 90° apart.", "Up to 16 eV, the mean ε₂, smoothed by 0.1 eV, has peaks of 1.3 at 12.0 eV, 1.6 at 13.2 eV and 1.1 at 15.2 eV.", "The remaining notes are on the crystal's structure and ground state.", "Started from a learned potential's guess instead, DFT relaxes the crystal into another form, with space group P-3m1 and 13.71 Å³ per atom, which is 10 meV per atom lower, and which the energy above the hull doesn't count."]}, "run_times": {"this_property": ["HSE06 single point with band energies (12 atoms, 36 k-points, bands at 4 k-points): 7 s on 16 vCPUs (AMD EPYC).", "r²SCAN single point with independent-particle optics (12 atoms, 108 k-points, 89 bands, k·p interpolation between the k-points): 71 s on 4 vCPUs (Intel Xeon).", "r²SCAN single point with independent-particle optics (12 atoms, 108 k-points, 1 k-point for the optics, 34 empty bands): 19 s on 4 vCPUs (Intel Xeon).", "Together these used 7.9 vCPU-minutes."]}}